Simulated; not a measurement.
{"formula": "Na3TiCl6", "space_group": "P2_1/c", "property": "relaxed structure and formation energy", "method": {"name": "r²SCAN+U (U = 1.4 eV on Ti)", "program": "dft", "known_error": "On oxides and halides with a U in our tests, it missed measured formation enthalpies by 0.03 eV per atom and volumes by 1% on average. Its competing phases and elements may have used any of our builds. Put on one zero, their energies agreed within 0.13 meV per atom in nine of ten, but about one magnetic run in fifty ended in another state."}, "notes": ["A learned potential took the relaxation's first steps, and DFT finished it. No distortion of lower symmetry was looked for, except any that an order of spins or orbitals brings, so the crystal may be unstable against one.", "The hull is built from a list of measured and predicted phases of these elements, in the same method. Most of those were relaxed by a learned potential and then loosely by DFT, which in a few left the potential's cell as it was.", "The energies of the metals with a U, and of O₂, F₂ and Cl₂, each have a shift that is fitted to measured formation enthalpies.", "A label such as Na1 counts that element's sites, in the structure's order.", "The formation energy is relative to bcc Na, Ti's fitted energy and Cl₂'s fitted energy.", "Our list of phases has no other structure of this formula, so none was compared.", "In our tests on five chlorides and bromides, the gap in r²SCAN with a U was up to 1.5 eV too narrow.", "r²SCAN+U can choose the wrong magnetic order, or give one to a crystal that really has none.", "A U can give moments to a compound with one d electron that really has none, as it does the metal SrVO₃, and VO₂, whose ions really pair."], "caution": "Some of these results are doubtful; see the notes after them.", "values": {"formation_energy_eV_per_atom": -2.007, "energy_above_hull_meV_per_atom": 2, "band_gap_eV": 1.73, "gap_is_direct": false, "least_direct_gap_eV": 1.78, "density_g_per_cm3": 2.38, "volume_Å3_per_atom": 23.0, "magnetic_order": "ferromagnetic", "kind_of_order_is_decided_in_this_method": false, "net_moment_μB_per_formula_unit": 1.0, "dimensions_of_bonding": 3, "is_polar": false, "nearest_neighbours_Å": {"Ti–Cl": 2.44, "Na–Cl": 2.71}, "neighbours": {"Na1": "6 Cl (2 at 2.71, 2 at 2.76 and 2 at 2.82 Å) [NaCl₆ octahedron]", "Na2": "8 Cl (6 at 2.79 to 3.06 and 2 at 3.44 to 3.57 Å) [1 more Cl at 4.11 Å]", "Ti": "6 Cl (2 at 2.44 and 4 at 2.45 Å) [TiCl₆ octahedron]", "Cl1": "1 Ti at 2.45 Å and 4 Na (3 at 2.71 to 3.06 and 1 at 3.44 Å)", "Cl2": "1 Ti at 2.44 Å and 4 Na (3 at 2.76 to 3.02 and 1 at 3.57 Å)", "Cl3": "1 Ti at 2.45 Å and 3 Na at 2.82 Å"}, "shortest_distances_of_other_pairs_Å": {"Na–Na": 3.79, "Na–Ti": 3.86}, "lowest_mixture_of_other_formulas": [{"formula": "NaCl", "space_group": "Fm-3m", "share_of_atoms": 0.6, "formation_energy_eV_per_atom": -2.086, "structure_is_from": "the Materials Project"}, {"formula": "TiCl3", "space_group": "P-1", "share_of_atoms": 0.4, "formation_energy_eV_per_atom": -1.892, "structure_is_from": "the Materials Project"}], "energy_above_that_mixture_meV_per_atom": 2}, "structure": {"cell": {"a": 6.637, "b": 7.084, "c": 11.769, "beta": 123.78}, "sites": [["Na", "2a", 0, 0, 0], ["Na", "4e", 0.2099, 0.0857, 0.7445], ["Ti", "2d", 0.5, 0, 0.5], ["Cl", "4e", 0.1343, 0.1775, 0.4356], ["Cl", "4e", 0.2665, 0.7074, 0.4295], ["Cl", "4e", 0.4057, 0.0509, 0.2696]], "relaxed_in": "r²SCAN+U (U = 1.4 eV on Ti)", "before_relaxation": {"source": "a calculated one from the Materials Project", "space_group": "P2_1/c", "cell": {"a": 6.761, "b": 7.123, "c": 11.996, "beta": 124.17}, "sites": [["Na", "2a", 0, 0, 0], ["Na", "4e", 0.2196, 0.081, 0.7439], ["Ti", "2d", 0.5, 0, 0.5], ["Cl", "4e", 0.1405, 0.1767, 0.4369], ["Cl", "4e", 0.2719, 0.7121, 0.4302], ["Cl", "4e", 0.3994, 0.0494, 0.2701]]}}, "notes_on_the_results": {"notes": ["Another state ties with parallel spins, which are shown by convention.", "The lowest orders that were compared lie within 1 meV per magnetic atom of each other, so in this method the crystal would order only below about 10 K, if at all, unless other pairs of spins couple more strongly.", "Through its 6 Cl, Na1 shares faces with 2 Na, edges with 4 Na, and corners with 2 Na (Na–Cl–Na 121°) and 6 Ti. Through its 8 Cl, Na2 shares faces with 1 Na and 1 Ti, edges with 6 Na and 2 Ti, and corners with 7 Na and 1 Ti. Through its 6 Cl, Ti shares faces with 2 Na, edges with 4 Na, and corners with 8 Na.", "The relaxed crystal is itself among the listed phases, one from the Materials Project, and the Materials Project or the COD lists a sample in its space group.", "The magnetic order is undecided, since the lowest states are too close to rank with confidence.", "The gap depends on the order: in r²SCAN+U and on the same k-points, another state, with opposed spins and no net moment, has a gap that is 0.12 eV wider.", "Occupations of the d shells' natural orbitals, out of 1 for each spin, with U = 1.4 eV on Ti: Ti, majority 0.99, 0.26, 0.24, 0.10 × 2 and minority 0.23, 0.22, 0.09, 0.08, 0.06.", "The electrons with a U may settle in several states, and this is the lowest that a search found in this cell.", "The band gap is indirect, from the zone-boundary point k = (0, 0.5, 0) to Γ. Both edges of the gap belong to the majority spin. The least direct gap within one spin lies at Γ. Here k is in the reciprocal axes of the conventional cell."]}, "run_times": {"relaxation_and_ground_state": ["r²SCAN+U single point, 9 runs (20 atoms): from 11 s (24 k-points, light settings) to 42 s (24 k-points, spin-polarised) on 4 vCPUs (AMD EPYC), summing to 3.0 min.", "r²SCAN+U single point, 10 runs (spin-polarised): from 13 s (20 atoms, 24 k-points, light settings) to 49 s (20 atoms, 90 k-points) on 16 vCPUs, summing to 4.0 min.", "r²SCAN+U search for the lowest filling of the orbitals, 2 runs (20 atoms, 8 k-points, spin-polarised, light settings): 16 s to 2.5 min each on 4 vCPUs (AMD EPYC).", "r²SCAN+U relaxation (20 atoms, 24 k-points, spin-polarised, 4 steps): 15 s on 16 vCPUs (AMD EPYC).", "r²SCAN+U single point with band energies, 2 runs (20 atoms, 96 k-points, spin-polarised): 23 s (bands at 10 k-points) and 34 s (bands at 73 k-points) on 16 vCPUs (AMD EPYC).", "Together these used 1.8 vCPU-hours."]}}